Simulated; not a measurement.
{"formula": "Hf2ZrTaN", "space_group": "P4/mmm", "property": "plasma frequency and Fermi velocity", "method": {"name": "r²SCAN", "program": "The DFT code and BoltzTraP2 26.3.1", "known_error": "In our tests on 28 metals, its plasma frequencies missed the measured ones by 13% in the median and were mostly too high, most of all in the magnets Fe and FeSn, at 1.7 and 2.6 times the measured."}, "notes": ["BoltzTraP2 interpolated the bands from 224 irreducible k-points. The sums over the Fermi surface are at 300 K, without spin–orbit coupling. The plasma frequency is Drude's, unscreened. All electrons are taken to have one mean free path λ, which isn't calculated. Correlations that make electrons heavier are left out."], "structure": {"cell": {"a": 4.421, "c": 4.532}, "sites": [["Hf", "2e", 0, 0.5, 0.5], ["Zr", "1a", 0, 0, 0], ["Ta", "1c", 0.5, 0.5, 0], ["N", "1b", 0, 0, 0.5]], "relaxed_in": "r²SCAN", "starting_structure": "a calculated one from the Alexandria database"}, "values": {"plasma_frequency_eV": 4.54, "rms_fermi_velocity_1e5_m_per_s": 5.12, "resistivity_times_mean_free_path_1e-16_ohm_m2": 12.4, "lowest_plasma_frequency_eV": 4.43, "highest_plasma_frequency_eV": 4.59, "resistivity_times_mean_free_path_along_best_axis_1e-16_ohm_m2": 12.2, "resistivity_times_mean_free_path_along_worst_axis_1e-16_ohm_m2": 12.8}, "ground_state": {"method": "r²SCAN", "program": "dft", "energy_above_hull_meV_per_atom": 89, "magnetic_order": "none"}, "notes_on_the_results": {"notes": ["The plasma frequency is 4.59 eV in the ab plane and 4.43 along c, with a root mean square of 4.54. On their own k-mesh, these sums have 0.53 states per eV and atom at the Fermi level.", "The resistivity times λ is 12.2 × 10⁻¹⁶ Ω m² in the ab plane and 12.8 along c, with a harmonic mean of 12.4."]}, "run_times": {"this_property": ["r²SCAN single point with band energies, 3 runs (5 atoms, 490 k-points): from 16 s (bands at 90 k-points) to 19 s (bands at 320 k-points) on 4 vCPUs, summing to 53 s.", "BoltzTraP2, band interpolation and Boltzmann transport, 2 runs (5 atoms, 4 bands): 5 s (90 irreducible k-points) and 5 s (224 irreducible k-points) on 4 vCPUs (AMD EPYC).", "Together these used 4.2 vCPU-minutes."]}}